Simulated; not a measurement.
{"formula": "RbSm(CO3)2", "space_group": "C2/c", "property": "dielectric response", "method": {"name": "r²SCAN perturbation theory, at 0 K", "program": "our DFT code", "known_error": "In our tests against measurements, in r²SCAN, electronic permittivities of main-group and closed-shell compounds were typically 4% too high (65 crystals), and static ones under 20 were 4% off (85, mostly measured at room temperature); in oxides with 4f in the core, three electronic ones were within 7% and four static ones under 30 were 1 to 22% off."}, "notes": ["The indices and the reflectance, at normal incidence, hold well below the gap and above the vibrations, and the polarisability is by Clausius and Mossotti's relation. A single permittivity is a mean over directions, and the single index and the reflectance follow from the mean electronic permittivity. The principal indices are listed lowest first, and the birefringence is their spread.", "Tensors have x along a and y in the plane of a and b, and a Born tensor is that of the atom at its site's listed position, with a row for each direction of the field. An element's sites are numbered in the structure's order.", "The listed frequencies are harmonic, at Γ and transverse, with each degenerate set given once. Stability away from Γ wasn't calculated.", "The remaining notes are on the crystal's structure and ground state.", "Sm is calculated as trivalent, with its 4f electrons held in the core, so their moment and levels are left out. Its PAW file is pslibrary's, regenerated with an added f projector that was set by agreement with VASP.", "Sm's empty 4f level may really lie below the conduction band, and narrow the gap.", "The gap in r²SCAN is usually too narrow, unless a real 4f level lies inside it."], "structure": {"cell": {"a": 8.803, "b": 9.589, "c": 7.154, "beta": 111.08}, "sites": [["Rb", "4e", 0, 0.1159, 0.25], ["Sm", "4e", 0, 0.5982, 0.25], ["C", "8f", 0.2279, 0.3786, 0.2531], ["O", "8f", 0.0865, 0.3829, 0.107], ["O", "8f", 0.1738, 0.2212, 0.73], ["O", "8f", 0.2407, 0.0212, 0.6198]], "relaxed_in": "r²SCAN", "starting_structure": "a calculated one from the Materials Project"}, "values": {"static_permittivity": 7.58, "electronic_permittivity": 2.71, "ionic_permittivity": 4.87, "refractive_index": 1.65, "principal_refractive_indices": [1.574, 1.679, 1.685], "birefringence": 0.111, "reflectance_below_the_gap": 0.06, "electronic_polarisability_Å3_per_formula_unit": 12.2, "static_permittivity_tensor": [[7.7, 0, -0.13], [0, 7.74, 0], [-0.13, 0, 7.3]], "electronic_permittivity_tensor": [[2.71, 0, 0.17], [0, 2.82, 0], [0.17, 0, 2.61]], "born_charges_e": [{"site": "Rb", "mean": 1.23, "tensor": [[1.26, 0, 0.03], [0, 1.2, 0], [0.08, 0, 1.25]]}, {"site": "Sm", "mean": 4.11, "tensor": [[4.18, 0, 0.16], [0, 4.33, 0], [-0.19, 0, 3.81]]}, {"site": "C", "mean": 2.32, "tensor": [[2.13, -1.36, 0.91], [-1.31, 2.7, 0.55], [1.18, 0.49, 2.14]]}, {"site": "O1", "mean": -1.71, "tensor": [[-1.56, 0.35, -0.7], [0.35, -1.25, 0.04], [-0.64, -0.01, -2.34]]}, {"site": "O2", "mean": -1.76, "tensor": [[-2.0, 1.43, -0.16], [1.39, -2.41, 0.01], [-0.29, 0.15, -0.87]]}, {"site": "O3", "mean": -1.52, "tensor": [[-1.29, 0.49, -0.14], [0.45, -1.8, -0.51], [-0.2, -0.52, -1.46]]}], "infrared_active_frequencies_cm-1": [62, 87, 101, 113, 124, 133, 154, 162, 185, 202, 214, 225, 264, 285, 320, 660, 664, 743, 761, 848, 849, 1096, 1097, 1354, 1410, 1513, 1517], "permittivity_that_each_adds": [0.34, 0.01, 0.29, 0.29, 0.23, 0.18, 0.48, 0.51, 0.22, 0.07, 0.51, 0.51, 0.32, 0.47, 0.01, 0.0, 0.0, 0.0, 0.0, 0.02, 0.01, 0.01, 0.0, 0.18, 0.01, 0.06, 0.13], "other_optical_frequencies_cm-1": [60, 69, 70, 83, 95, 99, 129, 139, 144, 146, 171, 181, 205, 216, 241, 244, 284, 329, 666, 672, 744, 752, 850, 851, 1098, 1105, 1395, 1407, 1504, 1515], "highest_polar_longitudinal_frequency_cm-1": 1625}, "ground_state": {"method": "r²SCAN", "program": "our DFT code", "energy_above_hull_meV_per_atom": 0, "magnetic_order_without_4f_moments": "none"}, "notes_on_the_results": {"notes": ["Of the 4.87 that the ions add to the mean permittivity, 0.51 comes from the vibration at 214 cm⁻¹ (kinetic energy 80% O and 13% Sm), 0.51 from that at 225 cm⁻¹ (77% O and 18% Sm) and 0.51 from that at 162 cm⁻¹ (74% O and 12% Rb). The lowest vibration that adds 0.1 or more is at 62 cm⁻¹ (60% Rb, 25% O and 13% Sm), and adds 0.34. The polar vibrations' mean frequency, weighted by what each adds and taken over inverse squares, is 140 cm⁻¹.", "The lowest optical vibration's kinetic energy is 47% Rb, 32% Sm and 18% O, and the highest one's 73% C and 27% O.", "The structure's symmetry forbids piezoelectricity."]}, "run_times": {"this_property": ["Our DFT code, r²SCAN DFPT Γ-point phonons, permittivity and Born charges with their ground state (20 atoms, 45 k-points): 7.2 min on 16 vCPUs (Intel Xeon)."]}}